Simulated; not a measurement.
{"formula": "C4H6CoN14", "space_group": "P-1", "property": "surface energy and band edges", "of": {"face": "(1 0 -1)", "termination": "H, with H at 0.27 Å, H at 0.45 Å, C (out of CN) at 0.74 Å, half a plane of N at 0.97 Å, C at 1.28 Å, H (out of H3N2) at 1.53 Å, H2N2 (out of H3N2) at 1.74 Å, C at 2.05 Å, half a plane of N at 2.29 Å, C at 2.39 Å, N (out of CN) at 2.50 Å, N at 2.61 Å, N at 3.06 Å and 2 N at 3.35 Å beneath it as cut"}, "method": {"name": "r²SCAN+rVV10 on a slab", "program": "dft"}, "notes": ["The cut isn't flat, but goes round some atoms.", "The cut breaks 2.1 Co–N (2.13 Å) bonds per nm², for the two new faces together.", "The slab is bare and stoichiometric. A learned potential (PET-OMat) chose its cut and starting positions, from which r²SCAN+rVV10 relaxed it, with its middle held.", "The remaining notes are on the crystal's structure and ground state.", "r²SCAN makes azides too stable beside N₂. So an azide can seem stable though the real one would release energy by giving off N₂.", "Without a U, the gap in r²SCAN+rVV10 of a compound with moments on an open d shell can be several times too narrow.", "r²SCAN+rVV10 can choose the wrong magnetic order, or give one to a crystal that really has none."], "caution": "Some of these results are doubtful; see the notes after them.", "values": {"surface_energy_J_per_m2": null, "ionisation_energy_eV": null, "electron_affinity_eV": null}, "structure": {"cell": {"a": 6.559, "b": 8.867, "c": 9.338, "alpha": 76.11, "beta": 88.14, "gamma": 70.22}, "sites": [["Co", "1a", 0, 0, 0], ["Co", "1f", 0.5, 0, 0.5], ["C", "2i", 0.0121, 0.2311, 0.4286], ["C", "2i", 0.2302, 0.2465, 0.8798], ["C", "2i", 0.3284, 0.5225, 0.6618], ["C", "2i", 0.3891, 0.4772, 0.8261], ["N", "2i", 0.0446, 0.4731, 0.3527], ["N", "2i", 0.0974, 0.6088, 0.6267], ["N", "2i", 0.1135, 0.8897, 0.2203], ["N", "2i", 0.1347, 0.2679, 0.0977], ["N", "2i", 0.1367, 0.1836, 0.9944], ["N", "2i", 0.2189, 0.2126, 0.4418], ["N", "2i", 0.2225, 0.3788, 0.0491], ["N", "2i", 0.2333, 0.3651, 0.3935], ["N", "2i", 0.2634, 0.8897, 0.2853], ["N", "2i", 0.2957, 0.8674, 0.9184], ["N", "2i", 0.2824, 0.3678, 0.9118], ["N", "2i", 0.3167, 0.8821, 0.7909], ["N", "2i", 0.334, 0.8929, 0.6639], ["N", "2i", 0.4167, 0.8817, 0.3525], ["H", "2i", 0.0629, 0.8623, 0.5484], ["H", "2i", 0.2597, 0.2079, 0.7779], ["H", "2i", 0.3421, 0.5859, 0.8713], ["H", "2i", 0.3745, 0.4132, 0.6173], ["H", "2i", 0.4148, 0.6039, 0.6067], ["H", "2i", 0.4351, 0.5838, 0.1571]], "relaxed_in": "r²SCAN+rVV10", "starting_structure": "a measured one from the Crystallography Open Database", "slab": {"atoms": 200, "thickness_A": 20.9, "surface_cell": {"a": 8.87, "b": 11.56, "gamma": 112.4}}}, "ground_state": {"method": "r²SCAN+rVV10", "program": "dft", "energy_above_hull_meV_per_atom": 370, "magnetic_order": "antiferromagnetic"}, "notes_on_the_results": {"notes": ["More than 3.5 Å below the face, neighbouring atoms move 0.5 Å against each other as the slab relaxes, so it may no longer be a piece of this crystal. So its figures are unreliable, and none is given as a value.", "The remaining notes are on the crystal's structure and ground state.", "Its volume ends 5% smaller than in the measured structure from which it began."], "on_the_method": {"known_error": "None applies, since it gives no value."}}, "run_times": {"this_property": ["The learned potential PET-OMat, first guess at the structure, which DFT may not use (100 atoms): 59 s on 4 vCPUs (AMD EPYC).", "The learned potential PET-OMat, screening and relaxations of candidate slabs, 5 runs: from 11 s (at most 96 atoms) to 32 min (at most 200 atoms, 9 faces) on 16 vCPUs, summing to 57 min.", "r²SCAN+rVV10 relaxation in a fixed cell, 6 runs (spin-polarised, cell with vacuum): from 4.0 min (100 atoms, 4 k-points, 12 steps) to 35 min (300 atoms, 4 k-points, 16 steps) on 16 vCPUs (Intel Xeon), summing to 89 min.", "r²SCAN+rVV10 single point, 8 runs (spin-polarised): from 2.4 min (100 atoms, 48 k-points) to 16 min (200 atoms, 12 k-points, cell with vacuum) on 16 vCPUs (Intel Xeon), summing to 70 min.", "r²SCAN+rVV10 single point with band energies, 4 runs (spin-polarised): from 48 s (100 atoms, 8 k-points, bands at 1 k-point) to 31 min (300 atoms, 6 k-points, bands at 14 k-points, cell with vacuum) on 16 vCPUs (Intel Xeon), summing to 79 min.", "HSE06 single point with band energies (100 atoms, 8 k-points, bands at 2 k-points, spin-polarised): 3.5 min on 32 vCPUs (Intel Xeon).", "Together these used 81 vCPU-hours.", "These runs were for 3 cuts of its faces together."]}}